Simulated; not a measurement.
{"formula": "ReO2", "space_group": "Pbcn", "property": "Bader charges", "method": {"name": "r²SCAN, with Bader's analysis of the density", "program": "our DFT code", "known_error": "In our tests on over 100 crystals, our DFT code's and VASP's mean charges of an element differed by 0.01 e in the median, and by about 0.3 e at most, in perchlorates, where our DFT code's match a calculation with all the electrons."}, "notes": ["A Bader charge is not an oxidation state: in a salt it's usually smaller, and in an alloy it also counts how the atoms share the space.", "Our own script averages the atoms' charges, and gives any maximum of the density on a bond between two like atoms of a non-metal or metalloid to those atoms.", "The values leave out spin–orbit coupling.", "The remaining notes are on the crystal's structure and ground state.", "The magnetic orders were compared without spin–orbit coupling, which is strong on Re, and can change which is lowest.", "r²SCAN can choose the wrong magnetic order, or give one to a crystal that really has none."], "caution": "The crystal's structure or ground state is in some doubt; see the notes after the results.", "values": {"mean_charges_e": {"Re": 2.16, "O": -1.08}, "mean_basin_volumes_Å3": {"Re": 10.4, "O": 10.4}}, "structure": {"cell": {"a": 4.831, "b": 5.659, "c": 4.564}, "sites": [["Re", "4c", 0, 0.1069, 0.25], ["O", "8d", 0.2584, 0.1396, 0.5907]], "relaxed_in": "r²SCAN", "starting_structure": "a measured one from the Crystallography Open Database"}, "ground_state": {"method": "r²SCAN", "program": "our DFT code", "energy_above_hull_meV_per_atom": 0, "magnetic_order": "antiferromagnetic"}, "notes_on_the_results": {"notes": ["The remaining notes are on the crystal's structure and ground state.", "Without a U, the gap in r²SCAN of a compound with moments on an open d shell can be several times too narrow."]}, "run_times": {"this_property": ["Our DFT code, r²SCAN single point with Bader charges (12 atoms, 300 k-points, spin-polarised): 2.1 min on 4 vCPUs (AMD EPYC)."]}}